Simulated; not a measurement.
{"material": "amorphous Hf₀.₆Ge₀.₄O₂ on 4H-SiC", "family": "amorphous insulators on GaN and silicon carbide", "design": {"channel": "4H-SiC", "host": "Hf", "guest": "Ge", "share": 0.4, "nitrogen": 0}, "what": "one periodic stack of amorphous Hf₀.₆Ge₀.₄O₂ and 4H-SiC(0001), with two interfaces", "formula": "Hf20C120Ge13H24O78Si120", "method": "Quenched from the melt with the learned potential PET-MAD, and partly relaxed in r²SCAN with the channel's inner planes held. The barriers use this stack's line-up, HSE06 edges for the channel, and dielectric-dependent PBE0 edges for the vibrating glass. The channel is two mirrored halves, whose backs are capped with hydrogen and face each other across a gap.", "check_against_measurements": {"summary": "Barriers for holes were compared with 18 photoemission values from three groups, mostly of simple oxides on GaN. A change of insulator within one group's values was 0.63 eV off, against 1.03 eV for predicting no change, but among the metal oxides alone it was hardly better than predicting no change. Barriers for electrons failed the same check (1.6 eV off, no better than no change), and oxynitrides, the interface's own dipole and the other properties are unchecked.", "properties": {"barrier for holes": {"bar": "missed, with an error in a change of 0.63 eV, where 0.5 was allowed and predicting no change gives 1.03", "least_change_taken_as_resolved": "0.65 eV"}}, "failed": {"barrier for electrons": "an error in a change of 1.63 eV, against a bar of 0.50 and 1.60 for predicting no change"}}, "known_limit": "Against 12 measured cases on GaN and SiC, ten of this method's conduction edges were within about 0.8 eV, as often high as low. MgO's was about 3 eV too low, and that of an oxide of Al and Ti 1.5 eV too high. So a change in the barrier for electrons between insulators was no better than predicting none.", "caveats": ["By our own rule, a cell is partly crystallised if its cations' strongest Bragg peak is over half a perfect crystal's. Glassy ones have 0.15 to 0.4 of it, and some lie between.", "The hybrid's gaps of these glasses can miss those of real films by about 2 eV either way. Silica's is 9.9 eV against a measured 8.9 (Afanas'ev and Stesmans, 2000), and MgO's barriers on GaN are 2.3 eV for holes and 0.1 for electrons, against a measured 1.2 and 2.8 (Supardan and colleagues, 2019)."], "against_photoemission": "This very pair wasn't compared. In the check's HfO₂ on 4H-SiC, the insulator's conduction edge over the channel's valence edge is 0.23 eV above one group's measured value, and the barrier for holes is 0.57 eV above one group's measured value. This design may miss by another amount.", "quench_ps": 13.8, "partly_crystallised": false, "strongest_bragg_peak_of_the_cations": 0.222, "barriers_ev": {"electrons": 0.645, "holes": 2.46}, "r2scan_gap_at_one_k_point_ev": 2.428, "largest_force_left_ev_angstrom": 0.524, "structure_from_learned_potential": {"lattice_angstrom": [[9.228, 5.328, 0.0], [-9.228, 5.328, 0.0], [0.0, 0.0, 45.115]], "sites_fractional": [["Si", 0.0021, 0.5023, 0.6065], ["Si", 0.163, 0.8298, 0.6081], ["Si", 0.0003, 0.0046, 0.6088], ["Si", 0.1606, 0.3313, 0.6084], ["Si", 0.3332, 0.6686, 0.6057], ["Si", 0.329, 0.1709, 0.608], ["Si", 0.4979, 0.5003, 0.606], ["Si", 0.6647, 0.8318, 0.6072], ["Si", 0.5014, 0.0035, 0.6079], ["Si", 0.663, 0.3344, 0.6062], ["Si", 0.8289, 0.6647, 0.6079], ["Si", 0.8298, 0.1699, 0.6083], ["C", 0.1666, 0.6675, 0.5922], ["C", 0.3312, 0.0003, 0.595], ["C", 0.164, 0.169, 0.5925], ["C", 0.3301, 0.4993, 0.5938], ["C", 0.4994, 0.8358, 0.593], ["C", 0.4981, 0.3342, 0.5922], ["C", 0.6657, 0.6669, 0.5925], ["C", 0.8308, 0.002, 0.5944], ["C", 0.6645, 0.1686, 0.5932], ["C", 0.8333, 0.5005, 0.5934], ["C", 0.9971, 0.8328, 0.5948], ["C", 0.9969, 0.3335, 0.5932], ["Si", 0.1666, 0.6669, 0.5512], ["Si", 0.3327, 1.0, 0.5525], ["Si", 0.1661, 0.1672, 0.5518], ["Si", 0.3324, 0.4992, 0.5518], ["Si", 0.5, 0.8341, 0.5515], ["Si", 0.4994, 0.3332, 0.5513], ["Si", 0.6669, 0.6669, 0.5514], ["Si", 0.8332, 0.0007, 0.5524], ["Si", 0.6663, 0.1669, 0.5516], ["Si", 0.8334, 0.5002, 0.5517], ["Si", 0.9994, 0.8334, 0.5525], ["Si", 0.9993, 0.3328, 0.5518], ["C", 0.1667, 0.5, 0.5378], ["C", 0.3333, 0.8333, 0.5378], ["C", 0.1667, 1.0, 0.5378], ["C", 0.3333, 0.3333, 0.5378], ["C", 0.5, 0.6667, 0.5378], ["C", 0.5, 0.1667, 0.5378], ["C", 0.6667, 0.5, 0.5378], ["C", 0.8333, 0.8333, 0.5378], ["C", 0.6667, 1.0, 0.5378], ["C", 0.8333, 0.3333, 0.5378], ["C", 0.0, 0.6667, 0.5378], ["C", 0.0, 0.1667, 0.5378], ["Si", 0.1667, 0.5, 0.4958], ["Si", 0.3333, 0.8333, 0.4958], ["Si", 0.1667, 1.0, 0.4958], ["Si", 0.3333, 0.3333, 0.4958], ["Si", 0.5, 0.6667, 0.4958], ["Si", 0.5, 0.1667, 0.4958], ["Si", 0.6667, 0.5, 0.4958], ["Si", 0.8333, 0.8333, 0.4958], ["Si", 0.6667, 1.0, 0.4958], ["Si", 0.8333, 0.3333, 0.4958], ["Si", 0.0, 0.6667, 0.4958], ["Si", 0.0, 0.1667, 0.4958], ["C", 0.1667, 0.6667, 0.4818], ["C", 0.3333, 0.0, 0.4818], ["C", 0.1667, 0.1667, 0.4818], ["C", 0.3333, 0.5, 0.4818], ["C", 0.5, 0.8333, 0.4818], ["C", 0.5, 0.3333, 0.4818], ["C", 0.6667, 0.6667, 0.4818], ["C", 0.8333, 0.0, 0.4818], ["C", 0.6667, 0.1667, 0.4818], ["C", 0.8333, 0.5, 0.4818], ["C", 0.0, 0.8333, 0.4818], ["C", 0.0, 0.3333, 0.4818], ["Si", 0.1667, 0.6667, 0.44], ["Si", 0.3333, 0.0, 0.44], ["Si", 0.1667, 0.1667, 0.44], ["Si", 0.3333, 0.5, 0.44], ["Si", 0.5, 0.8333, 0.44], ["Si", 0.5, 0.3333, 0.44], ["Si", 0.6667, 0.6667, 0.44], ["Si", 0.8333, 0.0, 0.44], ["Si", 0.6667, 0.1667, 0.44], ["Si", 0.8333, 0.5, 0.44], ["Si", 0.0, 0.8333, 0.44], ["Si", 0.0, 0.3333, 0.44], ["C", 1.0, 0.5, 0.4262], ["C", 0.1667, 0.8333, 0.4262], ["C", 0.0, 0.0, 0.4262], ["C", 0.1667, 0.3333, 0.4262], ["C", 0.3333, 0.6667, 0.4262], ["C", 0.3333, 0.1667, 0.4262], ["C", 0.5, 0.5, 0.4262], ["C", 0.6667, 0.8333, 0.4262], ["C", 0.5, 1.0, 0.4262], ["C", 0.6667, 0.3333, 0.4262], ["C", 0.8333, 0.6667, 0.4262], ["C", 0.8333, 0.1667, 0.4262], ["Si", 1.0, 0.5, 0.3842], ["Si", 0.1667, 0.8333, 0.3842], ["Si", 0.0, 0.0, 0.3842], ["Si", 0.1667, 0.3333, 0.3842], ["Si", 0.3333, 0.6667, 0.3842], ["Si", 0.3333, 0.1667, 0.3842], ["Si", 0.5, 0.5, 0.3842], ["Si", 0.6667, 0.8333, 0.3842], ["Si", 0.5, 1.0, 0.3842], ["Si", 0.6667, 0.3333, 0.3842], ["Si", 0.8333, 0.6667, 0.3842], ["Si", 0.8333, 0.1667, 0.3842], ["C", 0.1667, 0.6667, 0.3702], ["C", 0.3333, 0.0, 0.3702], ["C", 0.1667, 0.1667, 0.3702], ["C", 0.3333, 0.5, 0.3702], ["C", 0.5, 0.8333, 0.3702], ["C", 0.5, 0.3333, 0.3702], ["C", 0.6667, 0.6667, 0.3702], ["C", 0.8333, 0.0, 0.3702], ["C", 0.6667, 0.1667, 0.3702], ["C", 0.8333, 0.5, 0.3702], ["C", 0.0, 0.8333, 0.3702], ["C", 0.0, 0.3333, 0.3702], ["H", 0.1667, 0.6667, 0.3465], ["H", 0.3333, 0.0, 0.3465], ["H", 0.1667, 0.1667, 0.3465], ["H", 0.3333, 0.5, 0.3465], ["H", 0.5, 0.8333, 0.3465], ["H", 0.5, 0.3333, 0.3465], ["H", 0.6667, 0.6667, 0.3465], ["H", 0.8333, 0.0, 0.3465], ["H", 0.6667, 0.1667, 0.3465], ["H", 0.8333, 0.5, 0.3465], ["H", 0.0, 0.8333, 0.3465], ["H", 0.0, 0.3333, 0.3465], ["Si", 0.003, 0.5021, 0.9993], ["Si", 0.1738, 0.8381, 1.0], ["Si", 0.0063, 0.0034, 0.001], ["Si", 0.1641, 0.3311, 0.0024], ["Si", 0.3343, 0.6666, 0.9993], ["Si", 0.3358, 0.1701, 0.0012], ["Si", 0.4993, 0.5011, 0.9993], ["Si", 0.6773, 0.8377, 0.9987], ["Si", 0.5091, 0.007, 0.997], ["Si", 0.6669, 0.3402, 0.9991], ["Si", 0.8428, 0.6724, 0.9975], ["Si", 0.839, 0.1671, 0.0004], ["C", 0.1698, 0.6688, 0.0136], ["C", 0.3421, 0.0042, 0.0132], ["C", 0.1687, 0.1674, 0.0156], ["C", 0.3339, 0.5009, 0.0142], ["C", 0.5053, 0.8367, 0.0115], ["C", 0.5015, 0.3374, 0.0145], ["C", 0.6705, 0.6674, 0.0122], ["C", 0.8386, 0.0022, 0.0146], ["C", 0.6718, 0.1718, 0.0123], ["C", 0.8364, 0.5037, 0.0129], ["C", 0.0054, 0.837, 0.0141], ["C", 0.9998, 0.335, 0.0149], ["Si", 0.1671, 0.6669, 0.0554], ["Si", 0.3354, 0.0005, 0.0553], ["Si", 0.1667, 0.1663, 0.0566], ["Si", 0.3337, 0.5004, 0.0558], ["Si", 0.5009, 0.8343, 0.0546], ["Si", 0.5004, 0.3345, 0.0559], ["Si", 0.6676, 0.6667, 0.0548], ["Si", 0.8342, 0.0002, 0.056], ["Si", 0.6672, 0.1675, 0.055], ["Si", 0.8338, 0.5009, 0.055], ["Si", 0.0006, 0.8337, 0.0556], ["Si", 0.9994, 0.3336, 0.0562], ["C", 0.1667, 0.5, 0.0696], ["C", 0.3333, 0.8333, 0.0696], ["C", 0.1667, 1.0, 0.0696], ["C", 0.3333, 0.3333, 0.0696], ["C", 0.5, 0.6667, 0.0696], ["C", 0.5, 0.1667, 0.0696], ["C", 0.6667, 0.5, 0.0696], ["C", 0.8333, 0.8333, 0.0696], ["C", 0.6667, 1.0, 0.0696], ["C", 0.8333, 0.3333, 0.0696], ["C", 0.0, 0.6667, 0.0696], ["C", 0.0, 0.1667, 0.0696], ["Si", 0.1667, 0.5, 0.1116], ["Si", 0.3333, 0.8333, 0.1116], ["Si", 0.1667, 1.0, 0.1116], ["Si", 0.3333, 0.3333, 0.1116], ["Si", 0.5, 0.6667, 0.1116], ["Si", 0.5, 0.1667, 0.1116], ["Si", 0.6667, 0.5, 0.1116], ["Si", 0.8333, 0.8333, 0.1116], ["Si", 0.6667, 1.0, 0.1116], ["Si", 0.8333, 0.3333, 0.1116], ["Si", 0.0, 0.6667, 0.1116], ["Si", 0.0, 0.1667, 0.1116], ["C", 0.1667, 0.6667, 0.1256], ["C", 0.3333, 0.0, 0.1256], ["C", 0.1667, 0.1667, 0.1256], ["C", 0.3333, 0.5, 0.1256], ["C", 0.5, 0.8333, 0.1256], ["C", 0.5, 0.3333, 0.1256], ["C", 0.6667, 0.6667, 0.1256], ["C", 0.8333, 0.0, 0.1256], ["C", 0.6667, 0.1667, 0.1256], ["C", 0.8333, 0.5, 0.1256], ["C", 0.0, 0.8333, 0.1256], ["C", 0.0, 0.3333, 0.1256], ["Si", 0.1667, 0.6667, 0.1674], ["Si", 0.3333, 0.0, 0.1674], ["Si", 0.1667, 0.1667, 0.1674], ["Si", 0.3333, 0.5, 0.1674], ["Si", 0.5, 0.8333, 0.1674], ["Si", 0.5, 0.3333, 0.1674], ["Si", 0.6667, 0.6667, 0.1674], ["Si", 0.8333, 0.0, 0.1674], ["Si", 0.6667, 0.1667, 0.1674], ["Si", 0.8333, 0.5, 0.1674], ["Si", 0.0, 0.8333, 0.1674], ["Si", 0.0, 0.3333, 0.1674], ["C", 1.0, 0.5, 0.1813], ["C", 0.1667, 0.8333, 0.1813], ["C", 0.0, 0.0, 0.1813], ["C", 0.1667, 0.3333, 0.1813], ["C", 0.3333, 0.6667, 0.1813], ["C", 0.3333, 0.1667, 0.1813], ["C", 0.5, 0.5, 0.1813], ["C", 0.6667, 0.8333, 0.1813], ["C", 0.5, 1.0, 0.1813], ["C", 0.6667, 0.3333, 0.1813], ["C", 0.8333, 0.6667, 0.1813], ["C", 0.8333, 0.1667, 0.1813], ["Si", 1.0, 0.5, 0.2232], ["Si", 0.1667, 0.8333, 0.2232], ["Si", 0.0, 0.0, 0.2232], ["Si", 0.1667, 0.3333, 0.2232], ["Si", 0.3333, 0.6667, 0.2232], ["Si", 0.3333, 0.1667, 0.2232], ["Si", 0.5, 0.5, 0.2232], ["Si", 0.6667, 0.8333, 0.2232], ["Si", 0.5, 1.0, 0.2232], ["Si", 0.6667, 0.3333, 0.2232], ["Si", 0.8333, 0.6667, 0.2232], ["Si", 0.8333, 0.1667, 0.2232], ["C", 0.1667, 0.6667, 0.2372], ["C", 0.3333, 0.0, 0.2372], ["C", 0.1667, 0.1667, 0.2372], ["C", 0.3333, 0.5, 0.2372], ["C", 0.5, 0.8333, 0.2372], ["C", 0.5, 0.3333, 0.2372], ["C", 0.6667, 0.6667, 0.2372], ["C", 0.8333, 0.0, 0.2372], ["C", 0.6667, 0.1667, 0.2372], ["C", 0.8333, 0.5, 0.2372], ["C", 0.0, 0.8333, 0.2372], ["C", 0.0, 0.3333, 0.2372], ["H", 0.1667, 0.6667, 0.2609], ["H", 0.3333, 0.0, 0.2609], ["H", 0.1667, 0.1667, 0.2609], ["H", 0.3333, 0.5, 0.2609], ["H", 0.5, 0.8333, 0.2609], ["H", 0.5, 0.3333, 0.2609], ["H", 0.6667, 0.6667, 0.2609], ["H", 0.8333, 0.0, 0.2609], ["H", 0.6667, 0.1667, 0.2609], ["H", 0.8333, 0.5, 0.2609], ["H", 0.0, 0.8333, 0.2609], ["H", 0.0, 0.3333, 0.2609], ["O", 0.2958, 0.9875, 0.8645], ["O", 0.8617, 0.7824, 0.7289], ["O", 0.6265, 0.1868, 0.7506], ["O", 0.7043, 0.9542, 0.7654], ["Hf", 0.6193, 0.3405, 0.921], ["O", 0.8705, 0.6906, 0.9621], ["Ge", 0.9675, 0.7062, 0.7408], ["Hf", 0.6676, 0.3483, 0.7257], ["O", 0.334, 0.6775, 0.6423], ["O", 0.8841, 0.2941, 0.7848], ["O", 0.8702, 0.5128, 0.7397], ["Ge", 0.9631, 0.365, 0.7491], ["O", 0.1754, 0.995, 0.6907], ["O", 0.141, 0.3274, 0.6441], ["O", 0.0309, 0.4036, 0.8921], ["Hf", 0.4354, 0.4677, 0.728], ["Hf", 0.8536, 0.898, 0.7637], ["O", 0.5636, 0.1298, 0.8993], ["O", 0.0021, 0.8003, 0.8477], ["Hf", 0.899, 0.6789, 0.8142], ["O", 0.1976, 0.2085, 0.867], ["Hf", 0.516, 0.297, 0.815], ["O", 0.0372, 0.071, 0.7717], ["O", 0.4984, 0.672, 0.9134], ["O", 0.1419, 0.763, 0.7278], ["O", 0.4237, 0.8894, 0.7397], ["Ge", 0.3185, 0.1517, 0.8785], ["O", 0.7036, 0.5316, 0.9048], ["O", 0.3272, 0.8101, 0.6874], ["O", 0.6883, 0.5138, 0.8166], ["Ge", 0.3843, 0.559, 0.9401], ["O", 0.4836, 0.4997, 0.9626], ["O", 0.2979, 0.0887, 0.7457], ["O", 0.3281, 0.6542, 0.9629], ["Hf", 0.1692, 0.1593, 0.674], ["O", 0.9879, 0.7837, 0.7766], ["O", 0.403, 0.6053, 0.7586], ["O", 0.6536, 0.3396, 0.6427], ["O", 0.7632, 0.7741, 0.7994], ["Ge", 0.6471, 0.4917, 0.6594], ["O", 0.1545, 0.802, 0.6438], ["O", 0.0004, 0.1606, 0.9178], ["O", 0.2232, 0.7176, 0.8517], ["O", 0.4068, 0.2707, 0.9104], ["O", 0.3159, 0.3275, 0.6996], ["Hf", 0.2686, 0.4762, 0.7926], ["Ge", 0.9364, 0.391, 0.8182], ["O", 0.9977, 0.5696, 0.8087], ["Hf", 0.3233, 0.987, 0.7132], ["O", 0.6667, 0.708, 0.8594], ["Ge", 0.6477, 0.1425, 0.6736], ["Hf", 0.2136, 0.2079, 0.935], ["O", 0.8489, 0.1528, 0.9635], ["O", 0.8017, 0.3454, 0.8442], ["O", 0.0167, 0.1921, 0.6947], ["O", 0.5047, 0.5017, 0.642], ["Hf", 0.0396, 0.8329, 0.9346], ["O", 0.4001, 0.6561, 0.8191], ["Hf", 0.5854, 0.639, 0.8214], ["Ge", 0.3801, 0.8076, 0.8304], ["O", 0.8367, 0.1258, 0.8575], ["Hf", 0.5191, 0.8114, 0.6746], ["O", 0.325, 0.1772, 0.966], ["Ge", 0.1833, 0.6736, 0.6636], ["Ge", 0.6491, 0.0907, 0.9299], ["O", 0.7086, 0.8543, 0.9632], ["Hf", 0.6863, 0.7042, 0.9014], ["Hf", 0.6532, 0.1341, 0.8556], ["O", 0.3161, 0.1584, 0.8027], ["O", 0.264, 0.3329, 0.761], ["O", 0.1722, 0.028, 0.9125], ["O", 0.8064, 0.6391, 0.6439], ["O", 0.524, 0.0107, 0.6441], ["O", 0.7125, 0.9838, 0.9152], ["O", 0.0949, 0.3747, 0.8271], ["O", 0.4505, 0.6536, 0.7045], ["O", 0.1798, 0.8454, 0.9644], ["Hf", 0.2926, 0.6799, 0.7315], ["O", 0.0133, 0.0109, 0.9634], ["O", 0.527, 0.0238, 0.9601], ["O", 0.0255, 0.5134, 0.6428], ["O", 0.8227, 0.1929, 0.6441], ["O", 0.6446, 0.3492, 0.9638], ["O", 0.6475, 0.8143, 0.6425], ["O", 0.5136, 0.1606, 0.695], ["O", 0.6259, 0.4854, 0.6969], ["Hf", 0.0376, 0.255, 0.8687], ["O", 0.7839, 0.2818, 0.9255], ["O", 0.5543, 0.4071, 0.7513], ["O", 0.6524, 0.9981, 0.6914], ["O", 0.0729, 0.7322, 0.9022], ["O", 0.3241, 0.1885, 0.6426], ["O", 0.588, 0.1495, 0.8118], ["O", 0.0117, 0.0207, 0.6436], ["O", 0.7906, 0.3076, 0.6902], ["O", 0.491, 0.2548, 0.8572], ["O", 0.4216, 0.4368, 0.811], ["Ge", 0.1459, 0.8115, 0.8684], ["O", 0.8737, 0.867, 0.9165], ["Hf", 0.5606, 0.0124, 0.7745], ["Hf", 0.006, 0.3523, 0.9342], ["Hf", 0.9897, 0.3339, 0.6759], ["O", 0.1406, 0.5202, 0.7613], ["O", 0.3722, 0.8722, 0.796], ["O", 0.1375, 0.543, 0.693], ["O", 0.5428, 0.9206, 0.8479], ["Ge", 0.2247, 0.1544, 0.7709], ["Ge", 0.8545, 0.997, 0.9399], ["O", 0.1432, 0.3127, 0.9668], ["O", 0.0081, 0.4931, 0.9635], ["O", 0.2477, 0.4145, 0.9203]]}, "structure_after_r2scan": {"lattice_angstrom": [[9.228, 5.328, 0.0], [-9.228, 5.328, 0.0], [0.0, 0.0, 45.115]], "sites_fractional": [["Si", 0.0001, 0.5001, 0.6059], ["Si", 0.1623, 0.8285, 0.6081], ["Si", 0.9983, 0.0011, 0.609], ["Si", 0.1598, 0.3288, 0.6079], ["Si", 0.3322, 0.6658, 0.6052], ["Si", 0.3277, 0.1666, 0.6084], ["Si", 0.4965, 0.4978, 0.6062], ["Si", 0.664, 0.8289, 0.6069], ["Si", 0.4994, 0.9997, 0.6075], ["Si", 0.6616, 0.331, 0.6062], ["Si", 0.8282, 0.6625, 0.608], ["Si", 0.8277, 0.1662, 0.6076], ["C", 0.1655, 0.6658, 0.5924], ["C", 0.3303, 0.9981, 0.5952], ["C", 0.1631, 0.166, 0.5932], ["C", 0.329, 0.4968, 0.594], ["C", 0.4987, 0.8331, 0.5931], ["C", 0.4963, 0.3312, 0.593], ["C", 0.6646, 0.6642, 0.5928], ["C", 0.83, 0.9995, 0.5946], ["C", 0.663, 0.1657, 0.5934], ["C", 0.8316, 0.498, 0.5937], ["C", 0.9962, 0.831, 0.5952], ["C", 0.9955, 0.331, 0.5935], ["Si", 0.1665, 0.6668, 0.5511], ["Si", 0.3326, 0.9996, 0.5524], ["Si", 0.166, 0.1666, 0.5519], ["Si", 0.3324, 0.4988, 0.5516], ["Si", 0.4998, 0.8336, 0.5514], ["Si", 0.499, 0.3327, 0.5515], ["Si", 0.6667, 0.6664, 0.5514], ["Si", 0.8331, 0.0002, 0.5522], ["Si", 0.6659, 0.1665, 0.5514], ["Si", 0.833, 0.4997, 0.5516], ["Si", 0.9992, 0.833, 0.5524], ["Si", 0.999, 0.3323, 0.5516], ["C", 0.1667, 0.5, 0.5378], ["C", 0.3333, 0.8333, 0.5378], ["C", 0.1667, 1.0, 0.5378], ["C", 0.3333, 0.3333, 0.5378], ["C", 0.5, 0.6667, 0.5378], ["C", 0.5, 0.1667, 0.5378], ["C", 0.6667, 0.5, 0.5378], ["C", 0.8333, 0.8333, 0.5378], ["C", 0.6667, 1.0, 0.5378], ["C", 0.8333, 0.3333, 0.5378], ["C", 0.0, 0.6667, 0.5378], ["C", 0.0, 0.1667, 0.5378], ["Si", 0.1667, 0.5, 0.4958], ["Si", 0.3333, 0.8333, 0.4958], ["Si", 0.1667, 1.0, 0.4958], ["Si", 0.3333, 0.3333, 0.4958], ["Si", 0.5, 0.6667, 0.4958], ["Si", 0.5, 0.1667, 0.4958], ["Si", 0.6667, 0.5, 0.4958], ["Si", 0.8333, 0.8333, 0.4958], ["Si", 0.6667, 1.0, 0.4958], ["Si", 0.8333, 0.3333, 0.4958], ["Si", 0.0, 0.6667, 0.4958], ["Si", 0.0, 0.1667, 0.4958], ["C", 0.1667, 0.6667, 0.4818], ["C", 0.3333, 0.0, 0.4818], ["C", 0.1667, 0.1667, 0.4818], ["C", 0.3333, 0.5, 0.4818], ["C", 0.5, 0.8333, 0.4818], ["C", 0.5, 0.3333, 0.4818], ["C", 0.6667, 0.6667, 0.4818], ["C", 0.8333, 0.0, 0.4818], ["C", 0.6667, 0.1667, 0.4818], ["C", 0.8333, 0.5, 0.4818], ["C", 0.0, 0.8333, 0.4818], ["C", 0.0, 0.3333, 0.4818], ["Si", 0.1667, 0.6667, 0.44], ["Si", 0.3333, 0.0, 0.44], ["Si", 0.1667, 0.1667, 0.44], ["Si", 0.3333, 0.5, 0.44], ["Si", 0.5, 0.8333, 0.44], ["Si", 0.5, 0.3333, 0.44], ["Si", 0.6667, 0.6667, 0.44], ["Si", 0.8333, 0.0, 0.44], ["Si", 0.6667, 0.1667, 0.44], ["Si", 0.8333, 0.5, 0.44], ["Si", 0.0, 0.8333, 0.44], ["Si", 0.0, 0.3333, 0.44], ["C", 1.0, 0.5, 0.4262], ["C", 0.1667, 0.8333, 0.4262], ["C", 0.0, 0.0, 0.4262], ["C", 0.1667, 0.3333, 0.4262], ["C", 0.3333, 0.6667, 0.4262], ["C", 0.3333, 0.1667, 0.4262], ["C", 0.5, 0.5, 0.4262], ["C", 0.6667, 0.8333, 0.4262], ["C", 0.5, 1.0, 0.4262], ["C", 0.6667, 0.3333, 0.4262], ["C", 0.8333, 0.6667, 0.4262], ["C", 0.8333, 0.1667, 0.4262], ["Si", 1.0, 0.5, 0.3842], ["Si", 0.1667, 0.8333, 0.3842], ["Si", 0.0, 0.0, 0.3842], ["Si", 0.1667, 0.3333, 0.3842], ["Si", 0.3333, 0.6667, 0.3842], ["Si", 0.3333, 0.1667, 0.3842], ["Si", 0.5, 0.5, 0.3842], ["Si", 0.6667, 0.8333, 0.3842], ["Si", 0.5, 1.0, 0.3842], ["Si", 0.6667, 0.3333, 0.3842], ["Si", 0.8333, 0.6667, 0.3842], ["Si", 0.8333, 0.1667, 0.3842], ["C", 0.1667, 0.6667, 0.3702], ["C", 0.3333, 0.0, 0.3702], ["C", 0.1667, 0.1667, 0.3702], ["C", 0.3333, 0.5, 0.3702], ["C", 0.5, 0.8333, 0.3702], ["C", 0.5, 0.3333, 0.3702], ["C", 0.6667, 0.6667, 0.3702], ["C", 0.8333, 0.0, 0.3702], ["C", 0.6667, 0.1667, 0.3702], ["C", 0.8333, 0.5, 0.3702], ["C", 0.0, 0.8333, 0.3702], ["C", 0.0, 0.3333, 0.3702], ["H", 0.1667, 0.6667, 0.3465], ["H", 0.3333, 0.0, 0.3465], ["H", 0.1667, 0.1667, 0.3465], ["H", 0.3333, 0.5, 0.3465], ["H", 0.5, 0.8333, 0.3465], ["H", 0.5, 0.3333, 0.3465], ["H", 0.6667, 0.6667, 0.3465], ["H", 0.8333, 0.0, 0.3465], ["H", 0.6667, 0.1667, 0.3465], ["H", 0.8333, 0.5, 0.3465], ["H", 0.0, 0.8333, 0.3465], ["H", 0.0, 0.3333, 0.3465], ["Si", 0.0019, 0.4997, 0.9997], ["Si", 0.1726, 0.8362, 0.0005], ["Si", 0.0055, 0.0013, 0.0014], ["Si", 0.1632, 0.3292, 0.0025], ["Si", 0.3333, 0.6648, 0.9997], ["Si", 0.3355, 0.1687, 0.0018], ["Si", 0.4986, 0.4995, 0.9998], ["Si", 0.6758, 0.8354, 0.9989], ["Si", 0.5078, 0.0045, 0.9977], ["Si", 0.666, 0.3379, 0.0001], ["Si", 0.8411, 0.6698, 0.9982], ["Si", 0.8376, 0.165, 0.0005], ["C", 0.1688, 0.667, 0.0136], ["C", 0.3408, 0.0025, 0.0134], ["C", 0.1681, 0.1659, 0.0156], ["C", 0.3328, 0.4989, 0.0141], ["C", 0.5044, 0.8345, 0.0116], ["C", 0.5008, 0.3359, 0.0147], ["C", 0.6696, 0.6659, 0.0124], ["C", 0.8376, 0.0005, 0.0145], ["C", 0.671, 0.1699, 0.0126], ["C", 0.8359, 0.5018, 0.0131], ["C", 0.0044, 0.8352, 0.0142], ["C", 0.999, 0.333, 0.0148], ["Si", 0.1668, 0.6665, 0.0555], ["Si", 0.3353, 0.0003, 0.0555], ["Si", 0.1665, 0.166, 0.0566], ["Si", 0.3333, 0.4998, 0.0559], ["Si", 0.5007, 0.8338, 0.0548], ["Si", 0.5002, 0.3343, 0.056], ["Si", 0.6673, 0.6663, 0.055], ["Si", 0.8341, 1.0, 0.056], ["Si", 0.6673, 0.1673, 0.0552], ["Si", 0.8337, 0.5005, 0.0553], ["Si", 0.0005, 0.8335, 0.0558], ["Si", 0.9992, 0.3332, 0.0562], ["C", 0.1667, 0.5, 0.0696], ["C", 0.3333, 0.8333, 0.0696], ["C", 0.1667, 1.0, 0.0696], ["C", 0.3333, 0.3333, 0.0696], ["C", 0.5, 0.6667, 0.0696], ["C", 0.5, 0.1667, 0.0696], ["C", 0.6667, 0.5, 0.0696], ["C", 0.8333, 0.8333, 0.0696], ["C", 0.6667, 1.0, 0.0696], ["C", 0.8333, 0.3333, 0.0696], ["C", 0.0, 0.6667, 0.0696], ["C", 0.0, 0.1667, 0.0696], ["Si", 0.1667, 0.5, 0.1116], ["Si", 0.3333, 0.8333, 0.1116], ["Si", 0.1667, 1.0, 0.1116], ["Si", 0.3333, 0.3333, 0.1116], ["Si", 0.5, 0.6667, 0.1116], ["Si", 0.5, 0.1667, 0.1116], ["Si", 0.6667, 0.5, 0.1116], ["Si", 0.8333, 0.8333, 0.1116], ["Si", 0.6667, 1.0, 0.1116], ["Si", 0.8333, 0.3333, 0.1116], ["Si", 0.0, 0.6667, 0.1116], ["Si", 0.0, 0.1667, 0.1116], ["C", 0.1667, 0.6667, 0.1256], ["C", 0.3333, 0.0, 0.1256], ["C", 0.1667, 0.1667, 0.1256], ["C", 0.3333, 0.5, 0.1256], ["C", 0.5, 0.8333, 0.1256], ["C", 0.5, 0.3333, 0.1256], ["C", 0.6667, 0.6667, 0.1256], ["C", 0.8333, 0.0, 0.1256], ["C", 0.6667, 0.1667, 0.1256], ["C", 0.8333, 0.5, 0.1256], ["C", 0.0, 0.8333, 0.1256], ["C", 0.0, 0.3333, 0.1256], ["Si", 0.1667, 0.6667, 0.1674], ["Si", 0.3333, 0.0, 0.1674], ["Si", 0.1667, 0.1667, 0.1674], ["Si", 0.3333, 0.5, 0.1674], ["Si", 0.5, 0.8333, 0.1674], ["Si", 0.5, 0.3333, 0.1674], ["Si", 0.6667, 0.6667, 0.1674], ["Si", 0.8333, 0.0, 0.1674], ["Si", 0.6667, 0.1667, 0.1674], ["Si", 0.8333, 0.5, 0.1674], ["Si", 0.0, 0.8333, 0.1674], ["Si", 0.0, 0.3333, 0.1674], ["C", 1.0, 0.5, 0.1813], ["C", 0.1667, 0.8333, 0.1813], ["C", 0.0, 0.0, 0.1813], ["C", 0.1667, 0.3333, 0.1813], ["C", 0.3333, 0.6667, 0.1813], ["C", 0.3333, 0.1667, 0.1813], ["C", 0.5, 0.5, 0.1813], ["C", 0.6667, 0.8333, 0.1813], ["C", 0.5, 1.0, 0.1813], ["C", 0.6667, 0.3333, 0.1813], ["C", 0.8333, 0.6667, 0.1813], ["C", 0.8333, 0.1667, 0.1813], ["Si", 1.0, 0.5, 0.2232], ["Si", 0.1667, 0.8333, 0.2232], ["Si", 0.0, 0.0, 0.2232], ["Si", 0.1667, 0.3333, 0.2232], ["Si", 0.3333, 0.6667, 0.2232], ["Si", 0.3333, 0.1667, 0.2232], ["Si", 0.5, 0.5, 0.2232], ["Si", 0.6667, 0.8333, 0.2232], ["Si", 0.5, 1.0, 0.2232], ["Si", 0.6667, 0.3333, 0.2232], ["Si", 0.8333, 0.6667, 0.2232], ["Si", 0.8333, 0.1667, 0.2232], ["C", 0.1667, 0.6667, 0.2372], ["C", 0.3333, 0.0, 0.2372], ["C", 0.1667, 0.1667, 0.2372], ["C", 0.3333, 0.5, 0.2372], ["C", 0.5, 0.8333, 0.2372], ["C", 0.5, 0.3333, 0.2372], ["C", 0.6667, 0.6667, 0.2372], ["C", 0.8333, 0.0, 0.2372], ["C", 0.6667, 0.1667, 0.2372], ["C", 0.8333, 0.5, 0.2372], ["C", 0.0, 0.8333, 0.2372], ["C", 0.0, 0.3333, 0.2372], ["H", 0.1667, 0.6667, 0.2609], ["H", 0.3333, 0.0, 0.2609], ["H", 0.1667, 0.1667, 0.2609], ["H", 0.3333, 0.5, 0.2609], ["H", 0.5, 0.8333, 0.2609], ["H", 0.5, 0.3333, 0.2609], ["H", 0.6667, 0.6667, 0.2609], ["H", 0.8333, 0.0, 0.2609], ["H", 0.6667, 0.1667, 0.2609], ["H", 0.8333, 0.5, 0.2609], ["H", 0.0, 0.8333, 0.2609], ["H", 0.0, 0.3333, 0.2609], ["O", 0.2707, 0.959, 0.864], ["O", 0.8411, 0.7549, 0.7303], ["O", 0.6466, 0.1854, 0.7515], ["O", 0.6876, 0.926, 0.7688], ["Hf", 0.6128, 0.332, 0.9225], ["O", 0.8676, 0.6862, 0.9626], ["Ge", 0.9615, 0.696, 0.7402], ["Hf", 0.6469, 0.3189, 0.723], ["O", 0.3319, 0.6728, 0.6424], ["O", 0.8789, 0.2511, 0.7852], ["O", 0.8646, 0.4904, 0.741], ["Ge", 0.9408, 0.4171, 0.7663], ["O", 0.1574, 0.991, 0.6959], ["O", 0.1394, 0.3218, 0.6443], ["O", 0.0276, 0.3888, 0.8915], ["Hf", 0.4357, 0.4578, 0.7268], ["Hf", 0.8404, 0.8754, 0.7652], ["O", 0.5528, 0.1157, 0.9005], ["O", 0.9762, 0.7449, 0.8485], ["Hf", 0.8753, 0.6385, 0.8139], ["O", 0.1949, 0.1935, 0.8675], ["Hf", 0.4923, 0.2721, 0.8155], ["O", 0.0333, 0.0377, 0.7688], ["O", 0.4983, 0.6705, 0.9143], ["O", 0.1324, 0.749, 0.7272], ["O", 0.4149, 0.8757, 0.7389], ["Ge", 0.3016, 0.1222, 0.881], ["O", 0.6978, 0.5238, 0.9065], ["O", 0.322, 0.8003, 0.6875], ["O", 0.6644, 0.4885, 0.8172], ["Ge", 0.3825, 0.5561, 0.9407], ["O", 0.4811, 0.4957, 0.9629], ["O", 0.319, 0.0743, 0.7476], ["O", 0.3253, 0.6504, 0.9633], ["Hf", 0.1617, 0.1513, 0.6736], ["O", 0.9773, 0.7483, 0.7775], ["O", 0.3844, 0.582, 0.7577], ["O", 0.6536, 0.3331, 0.6435], ["O", 0.7617, 0.7515, 0.8014], ["Ge", 0.6474, 0.4877, 0.6586], ["O", 0.1558, 0.8028, 0.6444], ["O", 0.9986, 0.1533, 0.9172], ["O", 0.2085, 0.6912, 0.8496], ["O", 0.4024, 0.2594, 0.91], ["O", 0.3202, 0.3118, 0.6999], ["Hf", 0.2587, 0.4506, 0.792], ["Ge", 0.9041, 0.3203, 0.823], ["O", 0.948, 0.5001, 0.8015], ["Hf", 0.3141, 0.9728, 0.7108], ["O", 0.6507, 0.6911, 0.8601], ["Ge", 0.6517, 0.1351, 0.6716], ["Hf", 0.2129, 0.2045, 0.936], ["O", 0.8459, 0.149, 0.9631], ["O", 0.7797, 0.3389, 0.8449], ["O", 0.0222, 0.2006, 0.6963], ["O", 0.5022, 0.4965, 0.6428], ["Hf", 0.0352, 0.8215, 0.9353], ["O", 0.3927, 0.6416, 0.8174], ["Hf", 0.5735, 0.6213, 0.8222], ["Ge", 0.3699, 0.7902, 0.8296], ["O", 0.8382, 0.1415, 0.8493], ["Hf", 0.5171, 0.8043, 0.6732], ["O", 0.3257, 0.1768, 0.9663], ["Ge", 0.1788, 0.667, 0.6621], ["Ge", 0.6468, 0.0849, 0.9304], ["O", 0.7073, 0.8502, 0.9632], ["Hf", 0.6824, 0.6963, 0.9022], ["Hf", 0.6247, 0.1202, 0.8557], ["O", 0.2936, 0.1355, 0.8035], ["O", 0.2595, 0.3107, 0.7609], ["O", 0.1718, 0.0194, 0.9131], ["O", 0.8069, 0.6366, 0.6444], ["O", 0.5206, 0.0025, 0.6443], ["O", 0.7147, 0.9837, 0.9145], ["O", 0.0891, 0.3581, 0.8274], ["O", 0.4472, 0.6453, 0.7041], ["O", 0.1773, 0.8433, 0.9648], ["Hf", 0.2869, 0.6651, 0.7291], ["O", 0.0121, 0.007, 0.9632], ["O", 0.5271, 0.0203, 0.9607], ["O", 0.0227, 0.5108, 0.6428], ["O", 0.8181, 0.1858, 0.6445], ["O", 0.6439, 0.3452, 0.9646], ["O", 0.6486, 0.8113, 0.6427], ["O", 0.5099, 0.1468, 0.6947], ["O", 0.6287, 0.4795, 0.6965], ["Hf", 0.0349, 0.2361, 0.8709], ["O", 0.7792, 0.2761, 0.9248], ["O", 0.5516, 0.3942, 0.7504], ["O", 0.648, 0.9899, 0.6914], ["O", 0.0703, 0.7153, 0.9039], ["O", 0.3178, 0.173, 0.6438], ["O", 0.5746, 0.1341, 0.8108], ["O", 0.0059, 0.0143, 0.6443], ["O", 0.7901, 0.2965, 0.6917], ["O", 0.4758, 0.217, 0.8572], ["O", 0.4035, 0.4158, 0.813], ["Ge", 0.1309, 0.7793, 0.8687], ["O", 0.8718, 0.8601, 0.9162], ["Hf", 0.5496, 0.997, 0.7725], ["Hf", 0.0017, 0.3468, 0.9348], ["Hf", 0.9905, 0.331, 0.6743], ["O", 0.1235, 0.493, 0.7582], ["O", 0.3653, 0.8601, 0.7957], ["O", 0.1342, 0.5377, 0.6927], ["O", 0.5251, 0.9079, 0.8495], ["Ge", 0.2218, 0.1319, 0.7689], ["Ge", 0.852, 0.9897, 0.94], ["O", 0.1374, 0.306, 0.9668], ["O", 0.0045, 0.487, 0.9636], ["O", 0.248, 0.4094, 0.9208]]}, "definitions": "The barrier for holes is the channel's valence edge less the insulator's, and that for electrons is the insulator's conduction edge less the channel's. By our own rule, the glass's valence edge passes over one filled level for every 20 anions, which in oxides usually puts it 0.2 to 0.7 eV under the highest, and with nitrogen can put it further. Its conduction edge passes over up to as many empty levels that are spread over fewer than ten atoms.", "run_times": ["r²SCAN and HSE06 on the channel's crystal (8 atoms): 8 s on 16 vCPUs (Intel Xeon).", "melt, quench and vibrations of the glass with PET-MAD, 6 runs (105 atoms): 2,201 to 2,334 s each on 4 vCPUs (AMD EPYC).", "r²SCAN relaxation of the glass in the DFT code, 6 runs (105 atoms): 218 to 777 s each on 16 vCPUs (AMD EPYC, Intel Xeon).", "levels of the glass in the DFT code, once with HSE06 and twice with dielectric-dependent PBE0, 6 runs (105 atoms): 454 to 1,635 s each on 16 vCPUs (AMD EPYC, Intel Xeon).", "melt and quench of the insulator on the channel with PET-MAD, 10 runs (279 atoms): 1,330 to 20,921 s each on 16 vCPUs (AMD EPYC).", "r²SCAN relaxation of the stack in the DFT code, 10 runs (375 atoms): 250 to 1,006 s each on 16 vCPUs (AMD EPYC, Intel Xeon)."]}